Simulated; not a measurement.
{"property": "capture of carriers at a defect's level", "host": "wurtzite ZnO", "formula": "ZnO", "space_group": "P6_3mc", "defect": "N on a site of O next to an interstitial H", "symbol": "N_O–H_i", "level": "(+1/0)", "method": "Every value is calculated by DFT, and not measured, in our plane-wave PAW DFT code. Each is under its method's name: the screened hybrid HSE06; DD-r²SCAN, which is r²SCAN with a share of 1/ε∞ = 0.229 of unscreened exact exchange; the middle-range hybrid HISS; or plain r²SCAN, whose gap is too narrow. The cell has 140 sites, on r²SCAN's lattice, with one mean-value k-point and smooth cutoffs centred on 510 eV (HSE06 and HISS) and 540 eV (DD-r²SCAN and r²SCAN). Each charge's start came from a search of many sites, shapes and spins in r²SCAN and HSE06, on an earlier build. HSE06 relaxed those starts. To find two states that a downhill path joins, one charge's structure is then given the other charge and relaxed. Each method relaxed both states at those spins, and followed each along the line through the minima, with closed shells kept unpolarised. Lower electronic states were searched for at both minima's structures, and not at the other points. The points take a looser SCF tolerance than the default, which moved a test's energy by under 0.2 meV. Where the carrier leaves its orbital on the defect, the difference of the two curves is extended as a straight line. Levels have Kumagai and Oba's correction (Phys. Rev. B 89, 195205), and count from that method's own band edges. The ions beyond the cell are added, as a second vibration that a point charge displaces, to the relaxation energies, Huang–Rhys factors, light, barriers and cross-sections. Cross-sections follow Alkauskas, Yan and Van de Walle (Phys. Rev. B 90, 075202), on each method's anharmonic curves. All take HSE06's electron–phonon coupling with the bands within 26 meV of the edge, uncorrected for the cell's charge, and a point charge's Sommerfeld factor at HSE06's harmonic mean mass. That analysis is by our own code. There is no spin–orbit coupling, dispersion term, vibrational entropy or narrowing of the gap by vibrations.", "lab_check": {"result": "This kind missed most of the marks that were set before it was compared with measurements. Only its levels passed. The figures are HSE06's, mostly for Si, Ge and GaN, and no gate oxide or silicon nitride was checked.", "levels": "Passed in HSE06 and DD-r²SCAN, and missed in the other two. 55 of 57 were found, and missed by 0.13 eV on average (10% of the gap), and by up to 0.67. DD-r²SCAN's missed by 0.13, HISS's by 0.18 and r²SCAN's by 0.28. Differences within a host missed by 0.14 eV, which is 90% of their mean size, though those over 0.2 eV had the right sign in 93% of pairs. The only three in oxides (Ga₂O₃ and ZnO) were all about 0.4 eV too shallow (34 to 71% of their depth). HSE06's gaps of GaN and AlN are 8% too narrow, and the other hybrids' 5 to 16% too wide. Oxides' gaps may be further off.", "relaxation_energies": "Missed. 20 were too large by 0.17 eV on average (53% of the measured mean), as an offset and not a factor, and the other hybrids' were larger still. In GaN about 0.07 eV of that comes from how the measured ones are defined. Changes within a host were good to 28%, and those over 0.1 eV had the right sign in 96% of pairs. Ten phonon energies were 37% too low, largely as they leave out the ions beyond the cell.", "light": "Missed. All 16 energies were too low, by 0.45 eV on average (17%; DD-r²SCAN's missed by 12% and HISS's by 11%) and by up to 1.3 in ZnO, though changes over 0.2 eV within a host all had the right sign. Ten widths in GaN were within 11% on average, but their order was unreliable.", "cross_sections": "Missed badly. 30 of 44 got a value. The 16 that release under three times their relaxation energy were off by a median factor of 10, and by up to 10⁵. The other 14 were off by a median factor of about 6,000, and by up to 10¹⁰ or more, nearly all too low, as were all 7 at attractive centres.", "barriers": "Missed. The cross-sections' own had a value for only 11, which missed by 0.02 eV on average, or as much as their size. Of the 16 classical barriers on the curves, 8 were under 0.1 eV, and the rest were 0.12 to 2.3 eV. So a high barrier or a small cross-section here doesn't show that the real capture is slow."}, "known_error": "A random sample, of 69 levels of 25 defects, was repeated in HSE06 in a cell about twice as large, at one k-point. In gaps over 2 eV the levels moved by 0.3% of the gap on average, the relaxation energies by 1.5% of their mean and the barriers by 5% of theirs. In narrower gaps those were 1.3%, 7% and 27%, the last mostly in a few cases. Cross-sections typically moved under twofold, but at worst by over 10⁵ (in Ge). By the later, fuller set of those repeats, about one in nine distances between the minima, and one in seven Huang–Rhys factors, moved by 10% or more. Searching 26 crossings in all coordinates changed their barriers by about 20% of their mean, and lowered 5 by over 0.1 eV. In a small cell, VASP's HSE06 repeated 172 sums of the two relaxation energies to 0.3% of their mean in the wider gaps, and to 0.5% in the narrower. In one more it ended in another electronic state, and was 55% higher. A barrier that rests on an extended curve is rough. Searching 61 defects again, with three times the random moves, found a lower state at 7 of their 183 stable charges (4%).", "definitions": "Q is the mass-weighted distance along the straight line from the higher charge's minimum (x = 0) to the lower's (x = 1). A charge's relaxation energy is its energy at the other's structure above its own minimum. Its phonon energy is from the cell's curvature along Q about that minimum, and its Huang–Rhys factor counts the phonons in its relaxation. A barrier on the curves is the least classical energy at which the two states meet, with the carrier at its band's edge. Tunnelling or a crossing off the line can make a real activation energy far lower, and a repulsive centre's field adds to it. Marcus's is (released − λ)²/4λ, for the mean relaxation energy λ, where the two are within twofold. A capture is inverted if it releases more than the final charge's relaxation energy. Light's energies are vertical ones, between the level and that band's edge. They're given where they lie in the gap and both charges keep the carrier on the defect, and don't show that it glows. A width is at half height, for a Gaussian. It takes one vibration along the line for all those in the cell, and so is narrower than they would give wherever soft and stiff ones both take part. A cross-section is for direct capture by many phonons alone, into one final structure, and is the coefficient over √(3kT/m), with the density-of-states mass. It leaves out capture through excited or hydrogen-like states, other vibrations, Auger capture and light, so a real one can be far larger. The carrier is taken to be in its band, though many oxides trap holes by themselves. A host's atom between the sites, with an empty site beside it, has sometimes just swung aside by about 1 Å, with its bonds whole. A small v is a vacancy.", "notes_with_values_in_HSE06_unless_they_name_another_method": ["Some of these results are doubtful; see the notes after them."], "band_gap_eV": {"HSE06": 2.54, "DD-r²SCAN": 3.35, "HISS": 3.46, "r²SCAN": 1.26}, "level_above_valence_band_eV": {"HSE06": 0.2, "DD-r²SCAN": 0.81, "HISS": 0.83}, "distance_between_the_minima_u½Å": {"HSE06": 3.57, "DD-r²SCAN": 6.5, "HISS": 6.43}, "longest_move_of_an_atom_Å": {"HSE06": 0.36, "DD-r²SCAN": 1.03, "HISS": 1.02}, "part_of_each_relaxation_energy_from_ions_beyond_the_cell_eV": 0.21, "states": [{"charge": 1, "net_spin_μB": 1, "structure_in_HSE06": "One N lies on a 4-fold site of O, with 1 H at 1.03 Å and 4 Zn at 2.04 to 2.52 Å. One H lies between the sites, with 1 N at 1.03 Å, 3 Zn at 2.10 to 2.25 Å and 1 O at 2.21 Å. Those two atoms are 1.03 Å apart.", "relaxation_is_a_rough_one_from_an_extended_curve_in": "HSE06 and DD-r²SCAN", "relaxation_energy_eV": {"HSE06": 0.59, "DD-r²SCAN": 0.92, "HISS": 1.04}, "phonon_energy_meV": {"HSE06": 19, "DD-r²SCAN": 32, "HISS": 33}, "Huang_Rhys_factor": {"HSE06": 23.0, "DD-r²SCAN": 25.0, "HISS": 28.0}}, {"charge": 0, "net_spin_μB": 0, "structure_in_HSE06": "One N lies on a 4-fold site of O, with 1 H at 1.02 Å and 4 Zn at 2.02 to 2.03 Å. One H lies between the sites, with 1 N at 1.02 Å, 3 Zn at 2.05 to 2.10 Å and 2 O at 2.33 to 2.34 Å. Those two atoms are 1.02 Å apart.", "relaxation_energy_eV": {"HSE06": 1.01, "DD-r²SCAN": 1.37, "HISS": 1.49}, "phonon_energy_meV": {"HSE06": 31, "DD-r²SCAN": 36, "HISS": 37}, "Huang_Rhys_factor": {"HSE06": 29.0, "DD-r²SCAN": 35.0, "HISS": 38.0}}], "electron_capture": {"reaction": "N_O–H_i(+1) + e⁻ → N_O–H_i(0)", "centre": "attractive", "energy_released_eV": {"HSE06": 2.34, "DD-r²SCAN": 2.54, "HISS": 2.63}, "Marcus's_barrier_eV": {"HSE06": 0.74, "DD-r²SCAN": 0.42, "HISS": 0.37}, "emitted_light_eV": {"HSE06": 1.33, "DD-r²SCAN": 1.17, "HISS": 1.14}, "its_width_at_0_K_eV": {"HSE06": 0.4, "DD-r²SCAN": 0.34, "HISS": 0.35}, "doubts_on_the_cross_section": "The coupling along the line is very weak, as it is where symmetry forbids it, so other vibrations, or a band just past the edge, may carry the capture. An attractive centre often captures much faster through its hydrogen-like states.", "direct_multiphonon_cross_section_at_300_K_cm²": {"HSE06": 3.9e-23}, "in_HSE06": {"coupling_eV_per_u½Å": 0.002, "coupling_taken_at": "N_O–H_i(+1)", "Sommerfeld_factor_at_300_K": 8.9, "coefficient_at_300_K_cm³_per_s": 9.1e-16, "cross_section_cm²": {"150 K": 2e-24, "450 K": 4.6e-22}, "its_activation_energy_near_300_K_eV": 0.15}}, "hole_capture": {"reaction": "N_O–H_i(0) + h⁺ → N_O–H_i(+1)", "centre": "neutral", "energy_released_eV": {"HSE06": 0.2, "DD-r²SCAN": 0.81, "HISS": 0.83}, "barrier_rests_on_an_extended_curve_in": "HSE06, DD-r²SCAN and HISS", "barrier_on_the_curves_eV": {"HSE06": 0.09, "DD-r²SCAN": 0.01, "HISS": 0.04}, "Marcus's_barrier_eV": {"HSE06": 0.11, "DD-r²SCAN": 0.02, "HISS": 0.04}, "absorbed_light_that_frees_the_carrier_eV": {"HSE06": 1.21, "DD-r²SCAN": 2.18, "HISS": 2.32}, "direct_multiphonon_cross_section_at_300_K_cm²": {"HSE06": 1.7e-15}, "in_HSE06": {"coupling_eV_per_u½Å": 0.031, "coupling_taken_at": "N_O–H_i(+1)", "Sommerfeld_factor_at_300_K": 1.0, "coefficient_at_300_K_cm³_per_s": 1.5e-08, "cross_section_cm²": {"150 K": 4.7e-16, "450 K": 3e-15}, "its_activation_energy_near_300_K_eV": 0.04}}, "agreement_between_methods": {"the_level_lies": {"in the gap's lower half": "HSE06, DD-r²SCAN and HISS"}, "the_lower_barrier_on_the_curves_is": {"the hole's": "HSE06, DD-r²SCAN and HISS"}, "the_electron's_capture_is": {"inverted": "HSE06, DD-r²SCAN and HISS"}, "the_hole's_capture_is": {"not inverted": "HSE06, DD-r²SCAN and HISS"}, "range_of_λ_among_the_hybrids_as_percent_of_its_mean": 44}, "atoms_in_HSE06": {"orbital_that_takes_the_carrier": "By Löwdin's projections at x = 0.5 and one k-point, which can make like atoms differ, it has 56% on N1 (mostly p) and 6% on O3 (mostly p), and 4% on the half of the atoms that is furthest from the defect.", "bonds_and_near_distances_that_change_most_Å_from_+1_to_0": ["Zn3–N1 2.525 → 2.025", "Zn3–O1 1.918 → 2.016", "Zn4–N1 2.109 → 2.025", "Zn3–O4 1.891 → 1.959", "Zn3–O5 1.883 → 1.948", "Zn2–N1 2.088 → 2.027"], "columns": "atom | place at x = 0, in Å from the defect's middle | move to x = 1, in Å | moments at x = 0 and 1, in μB | Bader charges likewise", "nearest_atoms": ["N1 | -0.33 0.39 0.09 | -0.03 -0.13 0.07 | 0.64 0.00 | -1.10 -1.50", "H1 | 0.33 -0.39 -0.09 | 0.17 0.15 -0.07 | 0.03 0.00 | 0.37 0.36", "Zn1 | 1.22 1.40 0.94 | -0.08 -0.01 -0.02 | 0.04 0.00 | 1.28 1.25", "Zn2 | -0.58 0.36 -1.99 | 0.01 0.02 0.13 | 0.04 0.00 | 1.28 1.26", "Zn3 | -0.56 -1.95 1.01 | -0.03 0.34 -0.10 | 0.03 0.00 | 1.27 1.25", "Zn4 | -2.10 1.28 0.80 | 0.08 -0.06 -0.01 | 0.03 0.00 | 1.32 1.31", "O1 | 1.10 -2.44 0.20 | -0.01 -0.02 0.02 | 0.01 0.00 | -1.30 -1.31", "O2 | 2.73 0.36 0.21 | -0.01 0.01 0.00 | 0.01 0.00 | -1.30 -1.31", "O3 | 1.10 1.28 -2.40 | 0.02 0.01 -0.04 | 0.06 0.00 | -1.28 -1.31", "O4 | -0.50 -1.54 2.86 | -0.01 -0.02 0.01 | 0.02 0.00 | -1.29 -1.31", "O5 | -2.16 -2.50 0.19 | 0.00 -0.01 0.02 | 0.02 0.00 | -1.29 -1.30"]}, "curves_in_HSE06": {"columns": "x | Q in u½Å | the cell's energy in eV above its own minimum, of N_O–H_i(+1) | of N_O–H_i(0). Brackets mark a point that the curve leaves out, as one charge's electrons are changing their state there or before it, and a dash one that wasn't obtained.", "points": ["-1.79 | -6.41 | 2.585 | (5.243)", "-1.34 | -4.80 | 1.403 | 3.669", "-0.92 | -3.30 | 0.624 | 2.489", "-0.55 | -1.95 | 0.201 | 1.665", "0.00 | 0.00 | 0.000 | 0.802", "0.25 | 0.89 | 0.031 | 0.504", "0.50 | 1.79 | 0.110 | 0.257", "0.75 | 2.68 | 0.212 | 0.075", "1.00 | 3.57 | (0.306) | 0.000", "1.36 | 4.85 | (0.603) | 0.236", "1.55 | 5.53 | (1.016) | 0.645", "1.76 | 6.28 | (1.826) | 1.458", "1.94 | 6.95 | – | 2.670"]}, "host_crystal": {"primitive_cell_Å": ["3.2354 0.0000 0.0000", "-1.6177 2.8020 0.0000", "0.0000 0.0000 5.2115"], "supercell_matrix": [[2, 4, -1], [1, -3, -1], [-4, -3, -1]], "nearest_image_Å": 12.4, "means_over_directions_in_r²SCAN": {"optical_permittivity": 4.36, "static_permittivity": 9.08, "mean_longitudinal_optical_phonon_meV": 70}, "masses_of_one_band_and_valley_in_HSE06": {"electron": {"density_of_states": 0.25, "harmonic_mean": 0.25}, "hole": {"density_of_states": 1.7, "harmonic_mean": 0.7}}}, "notes_on_the_results": {"notes_with_values_in_HSE06_unless_they_name_another_method": ["This N_O–H_i(+1) lies 0.08 eV above the lowest that was found at that charge, and so is metastable. The level between the two charges' lowest states is at 0.29 eV from the valence band's edge.", "In DD-r²SCAN and HISS an atom ended over 0.25 Å from its start, so the values are for another structure than HSE06's.", "In DD-r²SCAN and HISS the carrier changes its orbital on the defect between the minima. The curves keep to one orbital, so barriers beyond that change are less sure.", "In DD-r²SCAN and HISS an atom moves by over 0.6 Å, so one straight vibration describes the change only roughly.", "In r²SCAN a carrier spread over the cell on relaxing, so there are no values."]}, "run_times": ["HSE06 relaxation and search for lower electronic states in our DFT code, 4 runs (141 atoms): 20 to 43 s each on one H100.", "HSE06 in our DFT code: both charges' relaxations, the points of both curves, and the searches for lower electronic states (141 atoms): 180 s on one H100.", "HSE06 relaxation of the perfect supercell, and band edges in the primitive cell, in our DFT code (140 atoms): 13 s on one H200.", "HSE06 electron–phonon couplings with the band edges in our DFT code (141 atoms): 109 s on one H100.", "DD-r²SCAN in our DFT code: both charges' relaxations, the points of both curves, and the searches for lower electronic states (141 atoms): 356 s on one H100.", "DD-r²SCAN relaxation of the perfect supercell, and band edges in the primitive cell, in our DFT code (140 atoms): 17 s on one H200.", "HISS in our DFT code: both charges' relaxations, the points of both curves, and the searches for lower electronic states (141 atoms): 346 s on one H100.", "HISS relaxation of the perfect supercell, and band edges in the primitive cell, in our DFT code (140 atoms): 26 s on one H200.", "r²SCAN in our DFT code: both charges' relaxations, the points of both curves, and the searches for lower electronic states (141 atoms): 841 s on 32 vCPUs (AMD EPYC 9755).", "r²SCAN relaxation of the perfect supercell, and band edges in the primitive cell, in our DFT code (140 atoms): 12 s on 32 vCPUs (AMD EPYC)."]}